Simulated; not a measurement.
{"formula": "CoW(PO4)2", "space_group": "P2_1/m", "property": "infrared spectrum", "method": {"name": "r²SCAN+U (U = 2.3 eV on Co and 3 eV on W), from the harmonic vibrations at Γ and the Born charges, with those charges from Berry phases, and with the electronic permittivity in HSE06", "program": "dft", "known_error": "In our tests of r²SCAN on 200 measured infrared and Raman lines of 41 crystals, half of the frequencies were within 1.6% and nine in ten within 7%, soft ones worst, but no intensity was compared with a measurement; none of those tests was on a magnet."}, "notes": ["In our tests HSE06's electronic permittivity was 5% below the measured one in MnO, and 7 to 25% below PBEsol+U's in four oxides.", "By symmetry, the optical modes are 22Ag + 14Bg, seen in Raman spectra alone; and 13Au + 20Bu, seen in infrared spectra alone.", "Only a few kinds of bond are examined in naming a mode's motion, so it may also stretch others.", "The lines are at their harmonic, transverse frequencies. Stability away from Γ wasn't calculated. Intensities are areas, averaged over directions and for a mole of the formula as it's written. A relative one has the largest as 100, and is null where symmetry forbids the line. Brackets give the direction of the field that is absorbed. Only the main shares of the kinetic energy are given.", "The values leave out spin–orbit coupling.", "The remaining notes are on the crystal's structure and ground state.", "The gap in r²SCAN+U may be too narrow, but a U on Mo or W can also open a gap in a crystal that is really a metal.", "The magnetic orders were compared without spin–orbit coupling, which is strong on W, and can change which is lowest.", "r²SCAN+U can choose the wrong magnetic order, or give one to a crystal that really has none."], "caution": "Some of these results are doubtful; see the notes after them.", "values": {"infrared_active_lines": 33, "strongest_line_cm-1": 1081, "its_intensity_km_per_mol": 1784, "total_intensity_km_per_mol": 9415, "highest_polar_longitudinal_frequency_cm-1": 1285, "lines": [{"frequency_cm-1": 60, "symmetry": "Ag", "relative_intensity": null, "raman_active": true, "kinetic_energy": "W 42%, O 28%, Co 20%"}, {"frequency_cm-1": 72, "symmetry": "Bg", "relative_intensity": null, "raman_active": true, "kinetic_energy": "W 66%, O 22%"}, {"frequency_cm-1": 116, "symmetry": "Au (∥ b)", "relative_intensity": 0, "raman_active": false, "kinetic_energy": "O 35%, W 24%, Co 22%"}, {"frequency_cm-1": 118, "symmetry": "Ag", "relative_intensity": null, "raman_active": true, "kinetic_energy": "W 58%, O 24%"}, {"frequency_cm-1": 120, "symmetry": "Bu (⊥ b)", "relative_intensity": 3, "raman_active": false, "kinetic_energy": "Co 66%, W 17%, O 16%"}, {"frequency_cm-1": 122, "symmetry": "Bg", "relative_intensity": null, "raman_active": true, "kinetic_energy": "O 56%, Co 36%"}, {"frequency_cm-1": 138, "symmetry": "Ag", "relative_intensity": null, "raman_active": true, "kinetic_energy": "Co 65%, W 16%"}, {"frequency_cm-1": 148, "symmetry": "Bg", "relative_intensity": null, "raman_active": true, "kinetic_energy": "O 76%", "motion": "turns PO₄ groups"}, {"frequency_cm-1": 151, "symmetry": "Ag", "relative_intensity": null, "raman_active": true, "kinetic_energy": "Co 41%, O 31%"}, {"frequency_cm-1": 160, "symmetry": "Au (∥ b)", "relative_intensity": 0, "raman_active": false, "kinetic_energy": "O 77%"}, {"frequency_cm-1": 163, "symmetry": "Bu (⊥ b)", "relative_intensity": 0, "raman_active": false, "kinetic_energy": "O 37%, Co 33%, P 17%"}, {"frequency_cm-1": 180, "symmetry": "Au (∥ b)", "relative_intensity": 7, "raman_active": false, "kinetic_energy": "O 62%, Co 31%"}, {"frequency_cm-1": 182, "symmetry": "Bg", "relative_intensity": null, "raman_active": true, "kinetic_energy": "O 79%", "motion": "turns PO₄ groups"}, {"frequency_cm-1": 202, "symmetry": "Ag", "relative_intensity": null, "raman_active": true, "kinetic_energy": "O 67%, P 26%", "motion": "shifts PO₄ groups"}, {"frequency_cm-1": 204, "symmetry": "Bu (⊥ b)", "relative_intensity": 1, "raman_active": false, "kinetic_energy": "O 58%, P 19%, Co 19%", "motion": "shifts PO₄ groups"}, {"frequency_cm-1": 212, "symmetry": "Au (∥ b)", "relative_intensity": 6, "raman_active": false, "kinetic_energy": "O 77%, Co 20%", "motion": "turns PO₄ groups"}, {"frequency_cm-1": 214, "symmetry": "Bg", "relative_intensity": null, "raman_active": true, "kinetic_energy": "O 56%, Co 28%, P 15%"}, {"frequency_cm-1": 224, "symmetry": "Ag", "relative_intensity": null, "raman_active": true, "kinetic_energy": "O 53%, W 24%"}, {"frequency_cm-1": 230, "symmetry": "Bg", "relative_intensity": null, "raman_active": true, "kinetic_energy": "O 75%, P 25%", "motion": "shifts PO₄ groups"}, {"frequency_cm-1": 232, "symmetry": "Bu (⊥ b)", "relative_intensity": 6, "raman_active": false, "kinetic_energy": "O 46%, W 35%"}, {"frequency_cm-1": 236, "symmetry": "Au (∥ b)", "relative_intensity": 0, "raman_active": false, "kinetic_energy": "O 94%", "motion": "turns PO₄ groups"}, {"frequency_cm-1": 270, "symmetry": "Ag", "relative_intensity": null, "raman_active": true, "kinetic_energy": "O 67%, P 18%"}, {"frequency_cm-1": 276, "symmetry": "Bu (⊥ b)", "relative_intensity": 0, "raman_active": false, "kinetic_energy": "O 56%, P 28%", "motion": "shifts PO₄ groups"}, {"frequency_cm-1": 303, "symmetry": "Bu (⊥ b)", "relative_intensity": 9, "raman_active": false, "kinetic_energy": "O 67%, W 20%"}, {"frequency_cm-1": 305, "symmetry": "Bg", "relative_intensity": null, "raman_active": true, "kinetic_energy": "O 90%"}, {"frequency_cm-1": 312, "symmetry": "Ag", "relative_intensity": null, "raman_active": true, "kinetic_energy": "O 91%", "motion": "turns PO₄ groups"}, {"frequency_cm-1": 314, "symmetry": "Au (∥ b)", "relative_intensity": 5, "raman_active": false, "kinetic_energy": "O 89%"}, {"frequency_cm-1": 320, "symmetry": "Ag", "relative_intensity": null, "raman_active": true, "kinetic_energy": "O 43%, P 22%, W 22%"}, {"frequency_cm-1": 329, "symmetry": "Bg", "relative_intensity": null, "raman_active": true, "kinetic_energy": "O 93%", "motion": "bends PO₄ groups"}, {"frequency_cm-1": 339, "symmetry": "Bu (⊥ b)", "relative_intensity": 13, "raman_active": false, "kinetic_energy": "O 84%"}, {"frequency_cm-1": 352, "symmetry": "Au (∥ b)", "relative_intensity": 0, "raman_active": false, "kinetic_energy": "O 86%"}, {"frequency_cm-1": 367, "symmetry": "Ag", "relative_intensity": null, "raman_active": true, "kinetic_energy": "O 60%, Co 21%"}, {"frequency_cm-1": 370, "symmetry": "Bu (⊥ b)", "relative_intensity": 11, "raman_active": false, "kinetic_energy": "O 58%, Co 29%"}, {"frequency_cm-1": 372, "symmetry": "Bg", "relative_intensity": null, "raman_active": true, "kinetic_energy": "O 88%", "motion": "stretches Co–O"}, {"frequency_cm-1": 377, "symmetry": "Au (∥ b)", "relative_intensity": 3, "raman_active": false, "kinetic_energy": "O 92%", "motion": "bends PO₄ groups"}, {"frequency_cm-1": 447, "symmetry": "Au (∥ b)", "relative_intensity": 20, "raman_active": false, "kinetic_energy": "O 95%", "motion": "bends PO₄ groups"}, {"frequency_cm-1": 451, "symmetry": "Bg", "relative_intensity": null, "raman_active": true, "kinetic_energy": "O 95%", "motion": "bends PO₄ groups"}, {"frequency_cm-1": 495, "symmetry": "Ag", "relative_intensity": null, "raman_active": true, "kinetic_energy": "O 93%", "motion": "bends PO₄ groups"}, {"frequency_cm-1": 513, "symmetry": "Au (∥ b)", "relative_intensity": 0, "raman_active": false, "kinetic_energy": "O 57%, P 37%", "motion": "bends PO₄ groups"}, {"frequency_cm-1": 514, "symmetry": "Bu (⊥ b)", "relative_intensity": 11, "raman_active": false, "kinetic_energy": "O 86%", "motion": "bends PO₄ groups"}, {"frequency_cm-1": 526, "symmetry": "Bu (⊥ b)", "relative_intensity": 10, "raman_active": false, "kinetic_energy": "O 90%", "motion": "bends PO₄ groups"}, {"frequency_cm-1": 527, "symmetry": "Ag", "relative_intensity": null, "raman_active": true, "kinetic_energy": "O 88%", "motion": "bends PO₄ groups"}, {"frequency_cm-1": 546, "symmetry": "Bg", "relative_intensity": null, "raman_active": true, "kinetic_energy": "O 66%, P 30%", "motion": "bends PO₄ groups"}, {"frequency_cm-1": 552, "symmetry": "Au (∥ b)", "relative_intensity": 22, "raman_active": false, "kinetic_energy": "O 82%, P 17%", "motion": "bends PO₄ groups"}, {"frequency_cm-1": 562, "symmetry": "Bu (⊥ b)", "relative_intensity": 2, "raman_active": false, "kinetic_energy": "O 74%, P 25%", "motion": "bends PO₄ groups"}, {"frequency_cm-1": 564, "symmetry": "Ag", "relative_intensity": null, "raman_active": true, "kinetic_energy": "O 74%, P 21%", "motion": "bends PO₄ groups"}, {"frequency_cm-1": 575, "symmetry": "Bg", "relative_intensity": null, "raman_active": true, "kinetic_energy": "O 84%, P 16%", "motion": "bends PO₄ groups"}, {"frequency_cm-1": 580, "symmetry": "Ag", "relative_intensity": null, "raman_active": true, "kinetic_energy": "O 75%, P 22%", "motion": "bends PO₄ groups"}, {"frequency_cm-1": 580, "symmetry": "Bu (⊥ b)", "relative_intensity": 0, "raman_active": false, "kinetic_energy": "O 79%, P 17%", "motion": "bends PO₄ groups"}, {"frequency_cm-1": 659, "symmetry": "Bu (⊥ b)", "relative_intensity": 27, "raman_active": false, "kinetic_energy": "O 77%, P 22%", "motion": "bends PO₄ groups"}, {"frequency_cm-1": 661, "symmetry": "Ag", "relative_intensity": null, "raman_active": true, "kinetic_energy": "O 74%, P 25%", "motion": "bends PO₄ groups"}, {"frequency_cm-1": 673, "symmetry": "Bu (⊥ b)", "relative_intensity": 19, "raman_active": false, "kinetic_energy": "O 73%, P 26%", "motion": "bends PO₄ groups"}, {"frequency_cm-1": 698, "symmetry": "Ag", "relative_intensity": null, "raman_active": true, "kinetic_energy": "O 78%, P 20%", "motion": "bends PO₄ groups"}, {"frequency_cm-1": 833, "symmetry": "Au (∥ b)", "relative_intensity": 87, "raman_active": false, "kinetic_energy": "O 61%, P 38%", "motion": "stretches P–O antisymmetrically"}, {"frequency_cm-1": 841, "symmetry": "Bg", "relative_intensity": null, "raman_active": true, "kinetic_energy": "O 58%, P 41%", "motion": "stretches P–O antisymmetrically"}, {"frequency_cm-1": 882, "symmetry": "Au (∥ b)", "relative_intensity": 35, "raman_active": false, "kinetic_energy": "O 63%, P 37%", "motion": "stretches P–O antisymmetrically"}, {"frequency_cm-1": 889, "symmetry": "Bg", "relative_intensity": null, "raman_active": true, "kinetic_energy": "O 61%, P 39%", "motion": "stretches P–O antisymmetrically"}, {"frequency_cm-1": 929, "symmetry": "Bu (⊥ b)", "relative_intensity": 17, "raman_active": false, "kinetic_energy": "O 90%", "motion": "stretches P–O"}, {"frequency_cm-1": 938, "symmetry": "Ag", "relative_intensity": null, "raman_active": true, "kinetic_energy": "O 87%", "motion": "stretches P–O"}, {"frequency_cm-1": 944, "symmetry": "Ag", "relative_intensity": null, "raman_active": true, "kinetic_energy": "O 88%", "motion": "stretches P–O"}, {"frequency_cm-1": 944, "symmetry": "Bu (⊥ b)", "relative_intensity": 4, "raman_active": false, "kinetic_energy": "O 93%", "motion": "stretches P–O"}, {"frequency_cm-1": 1057, "symmetry": "Ag", "relative_intensity": null, "raman_active": true, "kinetic_energy": "O 70%, P 30%", "motion": "stretches P–O antisymmetrically"}, {"frequency_cm-1": 1081, "symmetry": "Bu (⊥ b)", "relative_intensity": 100, "raman_active": false, "kinetic_energy": "O 66%, P 34%", "motion": "stretches P–O antisymmetrically"}, {"frequency_cm-1": 1096, "symmetry": "Ag", "relative_intensity": null, "raman_active": true, "kinetic_energy": "O 74%, P 26%", "motion": "stretches P–O antisymmetrically"}, {"frequency_cm-1": 1110, "symmetry": "Bu (⊥ b)", "relative_intensity": 36, "raman_active": false, "kinetic_energy": "O 73%, P 27%", "motion": "stretches P–O antisymmetrically"}, {"frequency_cm-1": 1159, "symmetry": "Ag", "relative_intensity": null, "raman_active": true, "kinetic_energy": "O 61%, P 39%", "motion": "stretches P–O antisymmetrically"}, {"frequency_cm-1": 1168, "symmetry": "Bu (⊥ b)", "relative_intensity": 59, "raman_active": false, "kinetic_energy": "O 60%, P 40%", "motion": "stretches P–O antisymmetrically"}, {"frequency_cm-1": 1178, "symmetry": "Ag", "relative_intensity": null, "raman_active": true, "kinetic_energy": "O 60%, P 40%", "motion": "stretches P–O antisymmetrically"}, {"frequency_cm-1": 1259, "symmetry": "Bu (⊥ b)", "relative_intensity": 13, "raman_active": false, "kinetic_energy": "O 58%, P 42%", "motion": "stretches P–O antisymmetrically"}]}, "structure": {"cell": {"a": 4.842, "b": 5.881, "c": 9.991, "beta": 91.99}, "sites": [["Co", "2e", 0.0782, 0.25, 0.2173], ["W", "2e", 0.4293, 0.25, 0.7203], ["P", "2e", 0.6076, 0.25, 0.4113], ["P", "2e", 0.8722, 0.25, 0.9103], ["O", "2e", 0.1766, 0.25, 0.8807], ["O", "2e", 0.3004, 0.25, 0.3887], ["O", "2e", 0.692, 0.25, 0.5588], ["O", "2e", 0.8283, 0.25, 0.0576], ["O", "4f", 0.2536, 0.5434, 0.6626], ["O", "4f", 0.2855, 0.5514, 0.1668]], "relaxed_in": "r²SCAN+U (U = 2.3 eV on Co and 3 eV on W)", "starting_structure": "a calculated one from the Materials Project"}, "ground_state": {"method": "r²SCAN+U", "program": "dft", "energy_above_hull_meV_per_atom": 56, "magnetic_order": "antiferromagnetic"}, "notes_on_the_results": {"notes": ["The second strongest line, at 833 cm⁻¹, is 87% as strong as the strongest, so a small error could make them change places.", "The Born charges, as means over directions and each element's atoms, are 2.45 for Co, 4.38 for W, 3.78 for P and −1.80 for O. A line's dipole needn't follow from the mean Born charges, since their principal values run from 2.58 to 4.59 for P and from −3.60 to −0.83 for O.", "The remaining notes are on the crystal's structure and ground state.", "The lowest calculated mixture of competing phases rests on the fitted energy of W, with which that metal's compounds are usually off by 0.1 eV for each of its atoms, and seldom by over 0.3. Alloys and other metal-rich compounds of W are left out in r²SCAN+U, and one of them might lower the mixture."]}, "run_times": {"this_property": ["r²SCAN+U finite-difference Γ-point phonons with their ground state (24 atoms, 48 k-points, spin-polarised): 1.9 h on 16 vCPUs (Intel Xeon).", "r²SCAN+U single point with Berry-phase polarisation, 45 runs (24 atoms, 90 k-points, spin-polarised): 14 s to 2.3 min each on 16 vCPUs, summing to 36 min.", "HSE06 single point (24 atoms, 18 k-points, spin-polarised): 5.0 min on 16 vCPUs (Intel Xeon).", "HSE06 DFPT permittivity and Born charges with their ground state (24 atoms, 18 k-points, further k-points of its own for the field's response, spin-polarised): 20 min on 32 vCPUs (Intel Xeon).", "Together these used 51 vCPU-hours."]}}